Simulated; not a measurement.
{"formula": "Li3N", "space_group": "P6/mmm", "property": "relaxed structure and ground state", "method": {"name": "rVV10", "program": "VASP 6.6.1", "in_general": "The crystal is relaxed with density functional theory in VASP, a plane-wave PAW code, using rVV10, a nonlocal van der Waals functional, with spin. DFT starts from a learned potential's guess (PET-MAD or PET-OMat) where that lies near the starting structure, and from the starting structure too where the guess goes far. A few collinear magnetic orders are tried wherever a moment survives, and the relaxation keeps the starting symmetry unless such an order lowers it. All this is at 0 K, for perfectly ordered crystals, without zero-point energy, spin–orbit coupling or a Hubbard U. VASP gives the energies, forces and stresses, and our own optimiser moves the atoms and the cell, with the stress corrected for the finite cutoff."}, "structure": {"cell": {"a": 3.631, "c": 3.859}, "sites": [["Li", "1a", 0, 0, 0], ["Li", "2d", "1/3", "2/3", 0.5], ["N", "1b", 0, 0, 0.5]], "relaxed_in": "rVV10", "starting_structure": "a measured one from the Crystallography Open Database", "before_relaxation": {"space_group": "P6/mmm", "cell": {"a": 3.677, "c": 3.88}, "sites": [["Li", "1a", 0, 0, 0], ["Li", "2d", "1/3", "2/3", 0.5], ["N", "1b", 0, 0, 0.5]]}}, "values": {"volume_Å3_per_atom": 11.02, "density_g_per_cm3": 1.31, "formation_energy_eV_per_atom": -0.491, "band_gap_eV": 1.1, "least_direct_gap_eV": 1.31, "magnetic_order": "none"}, "measured": ["Measured at an unlisted temperature: a = 3.677 Å and c = 3.880 Å (Cabana et al., Inorganic Chemistry, 2004; COD 4311893). The relaxed volume is 3.0% smaller."], "notes_on_the_results": {"notes": ["Relaxed Li₃N: space group P6/mmm, 4 atoms in the primitive cell, 11.02 Å³ per atom, 1.31 g/cm³", "Neighbours: Li1 has 2 N at 1.93 Å (180° apart). Li2 has 3 Li at 2.10 Å and 3 N at 2.10 Å. N has 8 Li (2 at 1.93 and 6 at 2.10 Å) [NLi₈ hexagonal bipyramid].", "Formation energy: −0.491 eV per atom, from bcc Li (space group Im-3m) and N₂ molecules.", "Magnetism: no moments survive from a start with parallel spins.", "Band gap (rVV10): 1.10 eV, indirect, from A to Γ. The least direct gap is 1.31 eV, at Γ."]}, "run_times": {"this_calculation": ["VASP, rVV10 single point, 2 runs (4 atoms): 16 s (8×8×8 k-mesh) and 24 s (5×5×5 k-mesh, spin-polarised, light settings) on 16 vCPUs (AMD EPYC).", "The learned potential PET-OMat, finite-difference Hessian to precondition DFT's relaxation (4 atoms): 8 s on 4 vCPUs (AMD EPYC).", "VASP, rVV10 relaxation (4 atoms, 5×5×5 k-mesh, 3 steps): 21 s on 16 vCPUs (AMD EPYC).", "VASP, rVV10 single point with band energies (4 atoms, 294 k-points, bands at 140 k-points): 22 s on 16 vCPUs (Intel Xeon).", "Together these used 23 vCPU-minutes."]}}